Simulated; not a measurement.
{"formula": "Mo2Se3S", "space_group": "P3m1", "property": "lattice thermal conductivity", "of": {"temperature_K": 300}, "method": {"name": "the phonons' Boltzmann equation with three-phonon, four-phonon and isotope scattering, and wave-like tunnelling between branches, on forces from r²SCAN+rVV10", "program": "The DFT code, phono3py 4.13 and FourPhonon 1.3, with our own scripts for the force constants", "known_error": "In our test of r²SCAN+rVV10 near 300 K on 14 crystals of layers or chains, and none of molecules, it was typically a factor of 1.4 from the measured value, and mostly too high."}, "notes": ["Se and S are ordered here on sites with like surroundings, over which a real sample may mix them at random. The conductivity is the ordered model's. Scattering by disorder is left out, so the disordered alloy's may be several times lower, above all where it mixes unlike masses.", "The conductivity is a mean over directions, for the perfect lattice as it is at 0 K, whether or not that survives to this temperature.", "The force constants were fitted to the forces in 186 randomly displaced supercells, with Born charges found by perturbation theory with r²SCAN.", "Across weak bonds the value is the least sure: in three layered crystals, other random supercells moved it by 11 to 24%, and the ratio of the best direction to the worst by up to 37%.", "The strongest bonds set the cubic forces' share, which says little of a loosely held atom.", "The carriers' medians are weighted by the heat that each mode carries, and that of the free path needn't be the product of the other two. These medians follow whichever modes still carry the heat, so more scattering can raise them.", "The carriers' speed along a direction is only its part that way, and the figures that name no direction are of the mean.", "Branches are counted from the lowest at each wavevector.", "The phonons' mesh has 2,205 wavevectors, and a listed mode's share of the heat is that of all its equivalent wavevectors together. The modes nearest Γ also stand for the longer waves that the mesh misses, so their shares, and those of the lowest frequencies, depend on the mesh.", "The grains' walls are taken to scatter every phonon.", "Wavevectors q are in the reciprocal axes of the conventional cell."], "caution": "The crystal's structure or ground state is in some doubt; see the notes after the results.", "values": {"conductivity_W_per_m_K": 39, "conductivity_by_axis_W_per_m_K": {"a": 58, "b": 58, "c": 1.6}, "isotopically_pure_conductivity_W_per_m_K": 43, "conductivity_in_100_nm_grains_W_per_m_K": 16, "lattice_thermal_diffusivity_mm2_per_s": 21, "isochoric_heat_capacity_MJ_per_m3_K": 1.86, "heat_carriers": {"median_free_path_nm": 130, "median_speed_km_per_s": 3.0, "median_lifetime_ps": 32, "percent_of_heat_capacity_that_carries_half_the_heat": 3.3}, "heat_carriers_along_the_best_direction": {"median_speed_km_per_s": 2.7, "median_lifetime_ps": 32, "percent_of_heat_capacity_that_carries_half_the_heat": 2.2}, "heat_carriers_along_the_worst_direction": {"median_speed_km_per_s": 1.5, "median_lifetime_ps": 88, "percent_of_heat_capacity_that_carries_half_the_heat": 0.09}, "frequency_below_which_heat_is_carried_cm-1": {"50%": 75, "90%": 134}, "percent_of_heat_by_frequency_cm-1": {"0 to 20": 3, "20 to 40": 20, "40 to 60": 15, "60 to 80": 15, "80 to 100": 16, "100 to 120": 12, "120 to 140": 10, "140 to 160": 4, "over 160": 4}, "percent_of_heat_by_branch": {"1": 15, "2": 17, "3": 17, "4": 18, "5": 16, "6": 15, "7 to 18": 3}, "modes_that_carry_the_most_heat": [{"branch": 3, "at": "q = (1/21, 0, 0)", "equivalent_wavevectors": 6, "frequency_cm-1": 31, "speed_km_per_s": 5.4, "lifetime_ps": 260, "percent_of_heat": 4.2}, {"branch": 4, "at": "q = (0, 1/21, 1/5)", "equivalent_wavevectors": 6, "frequency_cm-1": 32, "speed_km_per_s": 5.2, "lifetime_ps": 200, "percent_of_heat": 2.5}, {"branch": 4, "at": "q = (1/21, 0, 1/5)", "equivalent_wavevectors": 6, "frequency_cm-1": 32, "speed_km_per_s": 5.2, "lifetime_ps": 190, "percent_of_heat": 2.4}, {"branch": 5, "at": "q = (1/21, 1/21, 1/5)", "equivalent_wavevectors": 12, "frequency_cm-1": 53, "speed_km_per_s": 4.9, "lifetime_ps": 86, "percent_of_heat": 1.6}, {"branch": 2, "at": "q = (1/21, 0, 0)", "equivalent_wavevectors": 6, "frequency_cm-1": 19, "speed_km_per_s": 3.4, "lifetime_ps": 240, "percent_of_heat": 1.4}, {"branch": 5, "at": "q = (1/21, 1/21, 2/5)", "equivalent_wavevectors": 12, "frequency_cm-1": 54, "speed_km_per_s": 4.7, "lifetime_ps": 71, "percent_of_heat": 1.1}, {"branch": 5, "at": "q = (1/21, 1/21, 0)", "equivalent_wavevectors": 6, "frequency_cm-1": 53, "speed_km_per_s": 5.0, "lifetime_ps": 90, "percent_of_heat": 0.9}, {"branch": 6, "at": "q = (1/21, 1/21, 2/5)", "equivalent_wavevectors": 12, "frequency_cm-1": 59, "speed_km_per_s": 5.0, "lifetime_ps": 49, "percent_of_heat": 0.8}], "heat_capacity_weighted_anharmonic_linewidth_percent_of_frequency": 0.27, "cubic_forces_at_classical_thermal_displacements_percent_of_harmonic": 12, "four_phonon_percent_of_heat_carrying_phonons_scattering": 2, "tunnelling_percent_of_conductivity": 0}, "structure": {"cell": {"a": 3.271, "c": 12.923}, "sites": [["Mo", "1a", 0, 0, 0], ["Mo", "1b", "1/3", "2/3", 0.4902], ["Se", "1a", 0, 0, 0.361], ["Se", "1a", 0, 0, 0.6193], ["Se", "1b", "1/3", "2/3", 0.8699], ["S", "1b", "1/3", "2/3", 0.117]], "relaxed_in": "r²SCAN+rVV10", "starting_structure": "a calculated one from the Open Quantum Materials Database"}, "ground_state": {"method": "r²SCAN+rVV10", "program": "dft", "energy_above_hull_meV_per_atom": 7, "magnetic_order": "none"}, "notes_on_the_results": {"notes": ["The conductivity would be 2% higher without four-phonon scattering, and 19% lower in the relaxation-time approximation.", "Our own correction for the longest sound waves, which phono3py's mesh samples poorly, gives 6% of the conductivity.", "A separate calculation of its harmonic spectrum, by frozen waves, found no imaginary mode at its own wavevectors.", "The remaining notes are on the crystal's structure and ground state.", "At its size, the gap in r²SCAN+rVV10 is typically 20 to 40% too narrow, by our tests, and can be under half the real one."]}, "run_times": {"this_property": ["Drawing of randomly displaced supercells: 1 s on 4 vCPUs (Intel Xeon).", "r²SCAN+rVV10 single point, 130 runs: from 6 s (24 atoms, 18 k-points) to 53 s (30 atoms, 12 k-points) on 16 vCPUs, summing to 24 min.", "r²SCAN+rVV10 single point, 60 runs: from 12 s (18 atoms, 20 k-points) to 23 s (24 atoms, 15 k-points) on 4 vCPUs (AMD EPYC), summing to 16 min.", "r²SCAN DFPT permittivity and Born charges with their ground state (6 atoms, 225 k-points, 225-point k-mesh for the density and further k-points of its own for the field's response): 12 s on 16 vCPUs (AMD EPYC).", "phono3py and FourPhonon, phonon Boltzmann transport with three-phonon scattering and randomly sampled four-phonon processes, after a fit of force constants to given forces (6 atoms, 2,205 three-phonon q-points): 4.8 min on 16 vCPUs (Intel Xeon).", "Together these used 8.9 vCPU-hours."]}}